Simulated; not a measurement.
{"formula": "ZrVFe", "space_group": "Amm2", "property": "relaxed structure and formation energy", "method": {"name": "r²SCAN", "program": "dft", "known_error": "On magnetic metals in our tests, it missed measured formation enthalpies by 0.08 eV per atom and volumes by 2% on average. Its competing phases and elements may have used any of our builds. Put on one zero, their energies agreed within 0.13 meV per atom in nine of ten, but about one magnetic run in fifty ended in another state."}, "notes": ["A learned potential took the relaxation's first steps, and DFT finished it. No distortion of lower symmetry was looked for, except any that an order of spins or orbitals brings, so the crystal may be unstable against one.", "The hull is built from a list of measured and predicted phases of these elements, in the same method. Most of those were relaxed by a learned potential and then loosely by DFT, which in a few left the potential's cell as it was.", "In our tests the cohesive energies of 22 transition metals missed by 0.4 eV per atom on average, and a compound carries its elements' errors in proportion.", "The states at the Fermi level are averaged over about 0.1 eV.", "A label such as Zr1 counts that element's sites, in the structure's order.", "The formation energy is relative to ω-Zr (lower in r²SCAN than its usual form), bcc V and ferromagnetic bcc Fe.", "The relaxed crystal is itself among the listed phases, one from the Materials Project.", "r²SCAN puts the magnetic metals Cr, Fe and Co too low in energy beside many of their compounds, so one that has been made can seem unstable, most of all where that element is among its competing phases. In our tests, the formation energies of CoSb, Co₂P, Zr₂Co, HfCo₂, FeGe, FeSi and Cr₃Si lay about 0.1 to 0.2 eV per atom above measured ones, but those of Pt's alloys with Cr or Fe (CrPt₃, FePt, FePt₃ and Fe₃Pt) lay about as far below.", "r²SCAN can give a metal moments that are too large, or that the real one lacks, and can choose the wrong order."], "structure": {"cell": {"a": 8.362, "b": 5.129, "c": 8.799}, "sites": [["Zr", "4c", 0.1904, 0, 0], ["Zr", "4c", 0.3172, 0, 0.3319], ["V", "4c", 0.2545, 0, 0.6652], ["V", "4d", 0, 0.2447, 0.2563], ["Fe", "2a", 0, 0, 0.5025], ["Fe", "2b", 0.5, 0, 0.8362], ["Fe", "4e", 0.5, 0.2446, 0.0811]], "relaxed_in": "r²SCAN", "before_relaxation": {"source": "a calculated one from the Materials Project", "space_group": "Amm2", "cell": {"a": 8.388, "b": 5.132, "c": 8.767}, "sites": [["Zr", "4c", 0.192, 0, 0], ["Zr", "4c", 0.3192, 0, 0.3342], ["V", "4c", 0.2589, 0, 0.6654], ["V", "4d", 0, 0.2479, 0.2524], ["Fe", "2a", 0, 0, 0.501], ["Fe", "2b", 0.5, 0, 0.8388], ["Fe", "4e", 0.5, 0.2438, 0.083]]}}, "values": {"formation_energy_eV_per_atom": -0.096, "energy_above_hull_meV_per_atom": 11, "cohesive_energy_eV_per_atom": 5.1, "band_gap_eV": 0.0, "states_at_fermi_level_per_eV_per_atom": 0.76, "unenhanced_sommerfeld_coefficient_mJ_per_K2_per_mol_of_atoms": 1.8, "density_g_per_cm3": 6.97, "volume_Å3_per_atom": 15.73, "magnetic_order": "ferrimagnetic", "kind_of_order_is_decided_in_this_method": true, "net_moment_μB_per_formula_unit": 0.73, "dimensions_of_bonding": 3, "is_polar": true, "nearest_neighbours_Å": {"Fe–Fe": 2.49, "V–Fe": 2.5, "Zr–Fe": 2.96}, "neighbours": {"Zr1": "5 Fe (3 at 2.96 and 2 at 3.02 Å), 7 V at 2.98 to 3.03 Å and 4 Zr (1 at 3.11, 2 at 3.14 and 1 at 3.19 Å)", "Zr2": "7 Fe at 2.96 to 3.05 Å, 5 V (1 at 2.98, 2 at 3.00 and 2 at 3.01 Å) and 4 Zr (1 at 3.06, 1 at 3.11 and 2 at 3.14 Å)", "V1": "4 Fe (2 at 2.54, 1 at 2.55 and 1 at 2.57 Å), 2 V at 2.62 Å and 6 Zr (1 at 2.98, 1 at 2.99 and 4 at 3.00 Å) [icosahedron]", "V2": "2 Fe at 2.50 and 2.59 Å, 4 V (1 at 2.51 and 3 at 2.62 Å) and 6 Zr (2 at 2.98, 2 at 3.01 and 2 at 3.03 Å) [icosahedron]", "Fe1": "6 V (2 at 2.50, 2 at 2.57 and 2 at 2.59 Å) and 6 Zr (4 at 3.02 and 2 at 3.05 Å) [icosahedron]", "Fe2 and Fe3": "4 Fe at 2.49 to 2.62 Å, 2 V at 2.54 to 2.55 Å and 6 Zr at 2.96 to 2.99 Å [icosahedron]"}, "lowest_mixture_of_other_formulas": [{"formula": "Zr3V4Fe2", "space_group": "P-1", "share_of_atoms": 0.75, "formation_energy_eV_per_atom": -0.073, "structure_is_from": "the Materials Project"}, {"formula": "ZrFe2", "space_group": "Fd-3m", "share_of_atoms": 0.25, "formation_energy_eV_per_atom": -0.199, "structure_is_from": "the Materials Project"}], "energy_above_that_mixture_meV_per_atom": 9}, "notes_on_the_results": {"notes": ["The crystal lies 11 meV per atom above another structure of this formula, one from Alexandria in space group Imma. That structure has a formation energy of −0.107 eV per atom and 15.8 Å³ per atom, and is listed with 6 atoms in its primitive cell. On its own mesh of k-points, that structure's gap is zero in r²SCAN."]}, "run_times": {"relaxation_and_ground_state": ["The learned potential PET-OMat, first guess at the structure, which DFT may not use (12 atoms): 8 s on 4 vCPUs (Intel Xeon).", "r²SCAN single point, 2 runs (12 atoms, spin-polarised): 77 s (48 k-points) and 9.5 min (256 k-points, light settings) on 4 vCPUs.", "r²SCAN single point (12 atoms, 256 k-points, spin-polarised, light settings): 1.8 min on one H100 GPU.", "r²SCAN single point, 2 runs (12 atoms, spin-polarised, light settings): 2.8 min (216 k-points) and 4.4 min (256 k-points) on 16 vCPUs.", "r²SCAN relaxation (12 atoms, 240 k-points, spin-polarised, 6 steps): 1.9 min on 4 vCPUs (Intel Xeon 6975P-C).", "r²SCAN relaxation (12 atoms, 216 k-points, spin-polarised, 2 steps): 41 s on 16 vCPUs (Intel Xeon).", "r²SCAN single point, 31 runs: from 29 s (12 atoms, 216 k-points, spin-polarised, light settings) to 5.2 min (24 atoms, 128 k-points, spin-polarised, light settings) on 4 vCPUs, summing to 55 min.", "r²SCAN single point (12 atoms, 500 k-points, spin-polarised): 45 s on 16 vCPUs (Intel Xeon).", "r²SCAN single point, with its SCF unconverged, 3 runs (12 atoms, spin-polarised, light settings): from 6.9 min (216 k-points) to 25 min (256 k-points) on 4 vCPUs, summing to 40 min.", "r²SCAN single point with band energies (12 atoms, 500 k-points, bands at 222 k-points, spin-polarised): 74 s on 16 vCPUs (AMD EPYC).", "Together these used 9.8 vCPU-hours and 1.8 min of an H100."]}}